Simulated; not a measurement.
{"formula": "NbMoNi6", "space_group": "Pmm2", "property": "phonon-limited electrical resistivity", "method": {"name": "Harmonic phonons and their coupling to the electrons by linear response in r²SCAN, without spin–orbit coupling, and then the Boltzmann equation, whose result our own script scales to the converged plasma energy", "program": "dft", "known_error": "In our tests it gave 0.35 to 1.6 times the measured resistivities of 37 compounds, and typically 0.85 times."}, "notes": ["Its metals are perfectly ordered here, and a real alloy of them may not be. The resistivity is the ordered model's. Scattering by disorder is left out, and can far outweigh the phonons', so the disordered alloy's may be many times higher.", "The mesh of phonons stands for a supercell 13 Å wide. The electrons' smearing of 0.4 eV, with which the phonons were calculated, can hide a weak charge-density wave. For the sums over the Fermi surface, the phonons and their coupling were interpolated onto a much denser mesh.", "The resistivity that is given without an axis is the inverse of the conductivity's mean over directions, the mean free path is a mean too, and the plasma energy a root mean square.", "In our tests on 20 superconductors, λ in r²SCAN was typically 1.5 times the value inferred from experiment."], "caution": "Some of these results are doubtful; see the notes after them.", "values": {"resistivity_300K_microohm_cm": 29, "resistivity_by_axis_300K_microohm_cm": {"a": 42, "b": 15, "c": 69}, "resistivity_rise_300K_percent_per_K": 0.38, "resistivity_77K_microohm_cm": 3.3, "resistivity_of_8nm_wire_along_best_of_three_axes_300K_microohm_cm": 22, "current_weighted_mean_free_path_300K_nm": 6.1, "drude_lifetime_300K_fs": 17, "electronic_thermal_conductivity_by_wiedemann_franz_300K_W_per_m_K": 26, "plasma_energy_eV": 3.2, "plasma_energy_by_axis_eV": {"a": 2.6, "b": 4.3, "c": 2.1}, "root_mean_square_fermi_speed_1e6_m_per_s": 0.26, "states_of_both_spins_at_fermi_level_per_eV_per_atom": 0.65, "electron_phonon_coupling_lambda": 0.26, "transport_electron_phonon_coupling": 0.26, "phonon_energy_below_which_half_of_the_transport_coupling_lies_meV": 23, "phonon_energy_below_which_half_of_the_resistivity_at_77K_lies_meV": 20}, "structure": {"cell": {"a": 4.212, "b": 5.018, "c": 4.46}, "sites": [["Nb", "1a", 0, 0, 0], ["Mo", "1d", 0.5, 0.5, 0.3044], ["Ni", "1b", 0, 0.5, 0.9856], ["Ni", "1c", 0.5, 0, 0.3333], ["Ni", "2g", 0, 0.2555, 0.4926], ["Ni", "2h", 0.5, 0.2546, 0.8105]], "relaxed_in": "r²SCAN", "starting_structure": "a calculated one from the Materials Project"}, "ground_state": {"method": "r²SCAN", "program": "dft", "energy_above_hull_meV_per_atom": 0, "magnetic_order": "none"}, "notes_on_the_results": {"notes": ["In μΩ cm, the resistivity is 1207 times the transport coupling, λ_tr, over the square of the plasma energy in eV, times 0.93 for how fully 300 K excites the phonons, and times 1.00 for the rest: the current favours the states that scatter least, and the bands change within kT of the Fermi level. The rise with temperature and the value at 77 K are by Ziman's formula, which at 77 K lay 10 to 80% above the full Boltzmann equation in our tests.", "The wire is a square one along b, the best of three directions at right angles, whose walls scatter every electron diffusely. Wires in other directions may differ: in our two tests on cubic metals, they gave up to 7% more in NiAl, and about twice as much in ReO₃.", "The mean free path isn't scaled to the converged plasma energy, and its convergence with the mesh for the Fermi surface wasn't checked. With an eighth of the points on the mesh for the Fermi surface, the resistivity comes out within 1%, and the wire's differs by under 1%. The full mesh's density of states is within 3% of the converged one. The phonons' own mesh wasn't refined. The phonons were calculated directly at none of the wavevectors that would double the primitive cell, so an instability there could be missed."]}, "run_times": {"this_property": ["r²SCAN single point, 2 runs (8 atoms): 13 s (96 k-points) and 66 s (896 k-points) on 4 vCPUs (Intel Xeon).", "r²SCAN relaxation (8 atoms, 420 k-points, 4 steps): 8 s on 16 vCPUs (Intel Xeon).", "r²SCAN DFPT electron–phonon coupling with its ground state, Boltzmann resistivity and Eliashberg equations (8 atoms, 9×9×9 k-mesh, 3×3×3 q-mesh, 20×20×20 fine k- and q-mesh): 29 min on 60 vCPUs (Intel Xeon).", "Together these used 29 vCPU-hours."]}}